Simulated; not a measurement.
{"formula": "BaV(BO3)2", "space_group": "R-3", "property": "band gap and magnetic moments under pressure", "method": {"name": "r²SCAN+U (U = 1 eV on V), from cells of slightly less and more volume with the shape and atoms relaxed, at 0 K", "program": "dft", "known_error": "In our tests of r²SCAN on nine mostly stiff crystals without moments, the gap's dE/d ln V was on average 1.0 eV from the measured one and its dE/dP 7 meV per GPa, though a soft crystal's error per GPa can be many times that, and those tests say nothing of a magnet's slopes."}, "notes": ["The remaining notes are on the crystal's structure and ground state.", "r²SCAN+U can choose the wrong magnetic order, or give one to a crystal that really has none.", "A U can give moments to a compound with one d electron that really has none, as it does the metal SrVO₃, and VO₂, whose ions really pair."], "caution": "Some of these results are doubtful; see the notes after them.", "values": {"gap_slope_with_pressure_meV_per_GPa": -4.0, "gap_slope_with_log_volume_eV": 0.34, "least_direct_gap_slope_with_log_volume_eV": 0.13, "log_moment_slope_with_log_volume": 0.25, "hydrostatic_bulk_modulus_GPa": 85.4}, "structure": {"cell": {"a": 5.019, "c": 16.246}, "sites": [["Ba", "3a", 0, 0, 0], ["V", "3b", 0, 0, 0.5], ["B", "6c", 0, 0, 0.2321], ["O", "18f", 0.0218, 0.4733, 0.9029]], "relaxed_in": "r²SCAN+U (U = 1 eV on V)", "starting_structure": "a calculated one from the Alexandria database"}, "ground_state": {"method": "r²SCAN+U", "program": "dft", "energy_above_hull_meV_per_atom": 41, "band_gap_eV": 1.07, "magnetic_order": "ferromagnetic", "kind_of_order_is_decided_in_this_method": false}, "notes_on_the_results": {"notes": ["With 2% less and more volume (steps of 0.02 in ln V), and the shape and atoms relaxed, in the same magnetic order, the pressure changes by +1.77 and −1.65 GPa, which is a bulk modulus of 85.4 GPa. Each 1% of volume changes a by 0.06% and c by 0.88%.", "The r²SCAN+U gap changes by −7 meV when squeezed and by +6 meV when stretched, so dE/d ln V is 0.34 eV and dE/dP is −4.0 meV per GPa.", "The least direct gap changes by −3 meV when squeezed and by +2 meV when stretched, so its dE/d ln V is 0.13 eV and its dE/dP is −1.5 meV per GPa.", "The integral of the spin density's size, which is 0.12 μB per atom, changes by −0.50% when squeezed and by +0.51% when stretched, so d ln m/d ln V is 0.25. The net moment doesn't change.", "A slope of under 1 eV in the volume is within the method's error, so even its sign is unsure.", "The remaining notes are on the crystal's structure and ground state.", "The magnetic order is undecided, since the lowest states are too close to rank with confidence.", "The gap depends on the order: in r²SCAN+U and on the same k-points, another state, with opposed spins and no net moment, has a gap that is 0.09 eV wider."]}, "run_times": {"this_property": ["r²SCAN+U relaxation in a fixed cell, 5 runs (10 atoms, 400 k-points, spin-polarised): from 8 s (1 step) to 17 s (5 steps) on 16 vCPUs (AMD EPYC), summing to 67 s.", "r²SCAN+U single point with band energies, 3 runs (10 atoms, 400 k-points, bands at 52 k-points, spin-polarised): 10 to 11 s each on 16 vCPUs (AMD EPYC), summing to 32 s.", "Together these used 26 vCPU-minutes."]}}